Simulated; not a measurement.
{"formula": "BaAgGaSn2", "space_group": "I-4m2", "property": "plasma frequency and Fermi velocity", "method": {"name": "r²SCAN", "program": "The DFT code and BoltzTraP2 26.3.1", "known_error": "In our tests on 28 metals, its plasma frequencies missed the measured ones by 13% in the median and were mostly too high, most of all in the magnets Fe and FeSn, at 1.7 and 2.6 times the measured."}, "notes": ["BoltzTraP2 interpolated the bands from 2397 irreducible k-points. The sums over the Fermi surface are at 300 K, without spin–orbit coupling. The plasma frequency is Drude's, unscreened. All electrons are taken to have one mean free path λ, which isn't calculated. Correlations that make electrons heavier are left out."], "values": {"plasma_frequency_eV": 3.22, "rms_fermi_velocity_1e5_m_per_s": 6.49, "resistivity_times_mean_free_path_1e-16_ohm_m2": 32.7, "lowest_plasma_frequency_eV": 2.74, "highest_plasma_frequency_eV": 3.44, "resistivity_times_mean_free_path_along_best_axis_1e-16_ohm_m2": 29.2, "resistivity_times_mean_free_path_along_worst_axis_1e-16_ohm_m2": 43.0}, "structure": {"cell": {"a": 4.905, "c": 11.337}, "sites": [["Ba", "2a", 0, 0, 0], ["Ag", "2c", 0, 0.5, 0.25], ["Ga", "2d", 0, 0.5, 0.75], ["Sn", "4e", 0, 0, 0.3735]], "relaxed_in": "r²SCAN", "starting_structure": "a calculated one from the Alexandria database"}, "ground_state": {"method": "r²SCAN", "program": "dft", "energy_above_hull_meV_per_atom": 31, "magnetic_order": "none"}, "notes_on_the_results": {"notes": ["The plasma frequency is 3.44 eV in the ab plane and 2.74 along c, with a root mean square of 3.22. On their own k-mesh, these sums have 0.26 states per eV and atom at the Fermi level.", "The resistivity times λ is 29.2 × 10⁻¹⁶ Ω m² in the ab plane and 43.0 along c, with a harmonic mean of 32.7."]}, "run_times": {"this_property": ["r²SCAN single point with band energies, 2 runs (5 atoms, 400 k-points): 17 s (bands at 60 k-points) and 29 s (bands at 153 k-points) on 4 vCPUs (AMD EPYC).", "r²SCAN single point with band energies, 7 runs (5 atoms, 400 k-points): from 10 s (bands at 351 k-points) to 37 s (bands at 2,397 k-points) on 16 vCPUs (AMD EPYC), summing to 2.1 min.", "BoltzTraP2, band interpolation and Boltzmann transport, 5 runs (5 atoms, 4 bands): from 5 s (60 irreducible k-points) to 51 s (2,397 irreducible k-points) on 4 vCPUs (AMD EPYC), summing to 78 s.", "Together these used 42 vCPU-minutes."]}}